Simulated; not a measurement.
{"material": "amorphous Zr₀.₉La₀.₁O₁.₆₇N₀.₁₉ on GaN", "family": "amorphous insulators on GaN and silicon carbide", "design": {"channel": "GaN", "host": "Zr", "guest": "La", "share": 0.1, "nitrogen": 0.1}, "what": "one cell of amorphous Zr₀.₉La₀.₁O₁.₆₇N₀.₁₉", "formula": "La4Zr31N6O59", "method": "Quenched from the melt with the learned potential PET-MAD, which also gave the vibrations, and relaxed with its cell in r²SCAN (our DFT code). The gap with vibrations is from one snapshot, so its difference from the gap at rest is noisy. A gap is at Γ. It passes over one filled level for every 20 anions, and up to as many empty ones that are spread over fewer than ten atoms. The optical permittivity is from r²SCAN in VASP.", "check_against_measurements": {"summary": "Barriers for holes were compared with 18 photoemission values from three groups, mostly of simple oxides on GaN. A change of insulator within one group's values was 0.63 eV off, against 1.03 eV for predicting no change, but among the metal oxides alone it was hardly better than predicting no change. Barriers for electrons failed the same check (1.6 eV off, no better than no change), and oxynitrides, the interface's own dipole and the other properties are unchecked.", "properties": {"barrier for holes": {"bar": "missed, with an error in a change of 0.63 eV, where 0.5 was allowed and predicting no change gives 1.03", "least_change_taken_as_resolved": "0.65 eV"}}, "failed": {"barrier for electrons": "an error in a change of 1.63 eV, against a bar of 0.50 and 1.60 for predicting no change"}}, "known_limit": "Against 12 measured cases on GaN and SiC, ten of this method's conduction edges were within about 0.8 eV, as often high as low. MgO's was about 3 eV too low, and that of an oxide of Al and Ti 1.5 eV too high. So a change in the barrier for electrons between insulators was no better than predicting none.", "caveats": ["By our own rule, a cell is partly crystallised if its cations' strongest Bragg peak is over half a perfect crystal's. Glassy ones have 0.15 to 0.4 of it, and some lie between.", "The hybrid's gaps of these glasses can miss those of real films by about 2 eV either way. Silica's is 9.9 eV against a measured 8.9 (Afanas'ev and Stesmans, 2000), and MgO's barriers on GaN are 2.3 eV for holes and 0.1 for electrons, against a measured 1.2 and 2.8 (Supardan and colleagues, 2019)."], "quench_ps": 14.4, "partly_crystallised": false, "density_g_cm3": 5.431, "optical_permittivity_zz": 4.598, "gap_ev": {"r2scan": 3.681, "hse06": 4.547, "dielectric_dependent_pbe0": 5.037, "dielectric_dependent_pbe0_with_vibrations": 4.982}, "cations": {"La": {"anions_around": 7.75, "median_bond_angstrom": 2.545}, "Zr": {"anions_around": 6.387, "median_bond_angstrom": 2.128}}, "largest_force_left_ev_angstrom": 0.03, "structure_from_learned_potential": {"lattice_angstrom": [[11.106, 0.0, 0.0], [0.0, 11.106, 0.0], [0.0, 0.0, 11.106]], "sites_fractional": [["O", 0.557, 0.6329, 0.6139], ["Zr", 0.9119, 0.0359, 0.3736], ["Zr", 0.5647, 0.8371, 0.9861], ["Zr", 0.4406, 0.9682, 0.2263], ["O", 0.7089, 0.7479, 0.0688], ["O", 0.4539, 0.5047, 0.868], ["O", 0.6016, 0.2481, 0.2249], ["Zr", 0.1688, 0.7847, 0.6894], ["Zr", 0.9907, 0.3039, 0.1917], ["Zr", 0.4861, 0.5207, 0.0602], ["O", 0.6623, 0.9279, 0.673], ["O", 0.9133, 0.1896, 0.0431], ["Zr", 0.4851, 0.7815, 0.6918], ["Zr", 0.3097, 0.7404, 0.0951], ["O", 0.8665, 0.1804, 0.2697], ["O", 0.0585, 0.9408, 0.3209], ["O", 0.0862, 0.5102, 0.8063], ["O", 0.7584, 0.6836, 0.3286], ["Zr", 0.5999, 0.5296, 0.7708], ["N", 0.1631, 0.0952, 0.9482], ["Zr", 0.1879, 0.8084, 0.392], ["La", 0.5273, 0.5986, 0.37], ["O", 0.113, 0.2323, 0.6969], ["O", 0.1278, 0.8088, 0.0508], ["N", 0.8361, 0.9376, 0.222], ["O", 0.4721, 0.158, 0.8813], ["O", 0.1182, 0.6921, 0.5341], ["Zr", 0.1061, 0.2956, 0.5077], ["O", 0.8676, 0.6228, 0.6395], ["Zr", 0.6929, 0.8267, 0.2485], ["N", 0.282, 0.3331, 0.8591], ["O", 0.6204, 0.5309, 0.1867], ["Zr", 0.6614, 0.2971, 0.5982], ["O", 0.289, 0.8579, 0.2467], ["O", 0.5181, 0.3745, 0.6784], ["O", 0.9296, 0.9262, 0.0171], ["O", 0.3734, 0.595, 0.1849], ["Zr", 0.6219, 0.0707, 0.8034], ["O", 0.385, 0.9096, 0.0371], ["O", 0.2762, 0.4339, 0.6492], ["N", 0.6902, 0.1844, 0.9549], ["O", 0.49, 0.923, 0.8301], ["Zr", 0.7945, 0.0439, 0.0578], ["O", 0.4498, 0.6958, 0.9836], ["O", 0.1261, 0.26, 0.314], ["O", 0.5898, 0.9417, 0.353], ["La", 0.9369, 0.5856, 0.4298], ["O", 0.2823, 0.227, 0.5206], ["O", 0.6601, 0.4826, 0.9599], ["La", 0.3424, 0.2777, 0.2984], ["O", 0.3378, 0.7029, 0.4288], ["N", 0.3162, 0.6783, 0.7011], ["Zr", 0.5293, 0.2064, 0.0618], ["O", 0.878, 0.5375, 0.9158], ["O", 0.8097, 0.9465, 0.4883], ["O", 0.6234, 0.7169, 0.8188], ["O", 0.5163, 0.796, 0.1893], ["O", 0.3208, 0.0927, 0.7182], ["O", 0.9369, 0.2961, 0.8276], ["Zr", 0.2686, 0.5586, 0.5185], ["O", 0.6739, 0.4146, 0.4545], ["O", 0.3879, 0.1217, 0.1347], ["O", 0.7195, 0.9476, 0.9053], ["O", 0.991, 0.143, 0.508], ["O", 0.9089, 0.4093, 0.3232], ["Zr", 0.3573, 0.2751, 0.7046], ["Zr", 0.3344, 0.0403, 0.5463], ["Zr", 0.99, 0.8305, 0.1774], ["Zr", 0.6374, 0.013, 0.5126], ["O", 0.4301, 0.355, 0.0928], ["Zr", 0.3321, 0.0342, 0.9018], ["Zr", 0.2762, 0.5178, 0.8205], ["O", 0.9611, 0.001, 0.7636], ["Zr", 0.0436, 0.6356, 0.9506], ["O", 0.7558, 0.1653, 0.699], ["Zr", 0.9445, 0.1618, 0.686], ["O", 0.8184, 0.3903, 0.1232], ["O", 0.2342, 0.8985, 0.8197], ["Zr", 0.804, 0.3238, 0.9518], ["O", 0.0666, 0.709, 0.3], ["O", 0.5361, 0.1443, 0.6175], ["Zr", 0.7389, 0.3123, 0.317], ["N", 0.0291, 0.7611, 0.8165], ["O", 0.4619, 0.9097, 0.5619], ["O", 0.3837, 0.0727, 0.3714], ["O", 0.6044, 0.001, 0.1059], ["O", 0.943, 0.3668, 0.5881], ["O", 0.0799, 0.3703, 0.0523], ["Zr", 0.1195, 0.269, 0.9022], ["O", 0.1258, 0.4677, 0.4534], ["O", 0.2239, 0.6072, 0.9781], ["O", 0.3872, 0.4571, 0.4146], ["Zr", 0.7729, 0.5746, 0.0822], ["Zr", 0.0698, 0.9407, 0.9053], ["La", 0.8194, 0.8105, 0.7459], ["O", 0.74, 0.4109, 0.7389], ["O", 0.1994, 0.9181, 0.548], ["O", 0.9366, 0.6627, 0.1059], ["O", 0.7109, 0.1797, 0.4527], ["Zr", 0.9201, 0.4776, 0.7291]]}, "structure_after_r2scan": {"lattice_angstrom": [[11.223, 0.196, -0.329], [0.196, 10.982, 0.171], [-0.329, 0.171, 10.961]], "sites_fractional": [["O", 0.5643, 0.6362, 0.6142], ["Zr", 0.9228, 0.0462, 0.3707], ["Zr", 0.5635, 0.8285, 0.9867], ["Zr", 0.4249, 0.9661, 0.2225], ["O", 0.713, 0.7563, 0.0888], ["O", 0.4545, 0.4736, 0.8932], ["O", 0.6781, 0.2833, 0.1264], ["Zr", 0.1849, 0.7768, 0.6935], ["Zr", 0.9799, 0.2974, 0.194], ["Zr", 0.5078, 0.4983, 0.0802], ["O", 0.6656, 0.928, 0.6635], ["O", 0.9054, 0.1843, 0.0553], ["Zr", 0.4866, 0.7835, 0.6845], ["Zr", 0.3222, 0.7259, 0.1001], ["O", 0.8501, 0.1941, 0.2853], ["O", 0.0683, 0.9442, 0.3215], ["O", 0.0775, 0.4882, 0.8435], ["O", 0.7501, 0.7049, 0.3611], ["Zr", 0.5838, 0.5273, 0.7803], ["N", 0.1558, 0.0896, 0.9459], ["Zr", 0.1954, 0.8027, 0.3981], ["La", 0.5396, 0.6086, 0.3811], ["O", 0.0943, 0.2305, 0.7052], ["O", 0.1336, 0.8011, 0.0504], ["N", 0.8472, 0.9435, 0.2156], ["O", 0.469, 0.1617, 0.8704], ["O", 0.1322, 0.6808, 0.5381], ["Zr", 0.0958, 0.2938, 0.5197], ["O", 0.8718, 0.6353, 0.6338], ["Zr", 0.6982, 0.8505, 0.2666], ["N", 0.2777, 0.3164, 0.8715], ["O", 0.6555, 0.5129, 0.2008], ["Zr", 0.6343, 0.3121, 0.5827], ["O", 0.2901, 0.8444, 0.2458], ["O", 0.5024, 0.3824, 0.6799], ["O", 0.9304, 0.9145, 0.0037], ["O", 0.3953, 0.5782, 0.1977], ["Zr", 0.6128, 0.0623, 0.7881], ["O", 0.3874, 0.8936, 0.0353], ["O", 0.2547, 0.4312, 0.6613], ["N", 0.6905, 0.1682, 0.9235], ["O", 0.4855, 0.924, 0.825], ["Zr", 0.7937, 0.031, 0.0432], ["O", 0.4674, 0.6765, 0.0031], ["O", 0.0919, 0.2299, 0.3374], ["O", 0.5781, 0.973, 0.3411], ["La", 0.9392, 0.5883, 0.4351], ["O", 0.274, 0.2325, 0.5273], ["O", 0.6712, 0.4851, 0.9604], ["La", 0.2962, 0.293, 0.2821], ["O", 0.3458, 0.6925, 0.4399], ["N", 0.3365, 0.6688, 0.7219], ["Zr", 0.5375, 0.1904, 0.0483], ["O", 0.8648, 0.6062, 0.8918], ["O", 0.7955, 0.9644, 0.4577], ["O", 0.611, 0.7135, 0.8273], ["O", 0.5237, 0.7964, 0.2106], ["O", 0.3105, 0.0897, 0.7168], ["O", 0.9218, 0.2993, 0.8345], ["Zr", 0.2794, 0.5355, 0.5108], ["O", 0.6778, 0.4372, 0.4552], ["O", 0.3861, 0.1112, 0.1031], ["O", 0.7103, 0.9314, 0.9026], ["O", 0.9657, 0.1529, 0.522], ["O", 0.8863, 0.4208, 0.307], ["Zr", 0.3552, 0.2678, 0.7122], ["Zr", 0.3338, 0.0472, 0.5389], ["Zr", 0.9997, 0.836, 0.1771], ["Zr", 0.6326, 0.0316, 0.5038], ["O", 0.4479, 0.3366, 0.1325], ["Zr", 0.3265, 0.0382, 0.905], ["Zr", 0.2768, 0.5048, 0.8373], ["O", 0.9456, 0.9952, 0.7647], ["Zr", 0.0492, 0.6401, 0.9568], ["O", 0.7399, 0.1687, 0.663], ["Zr", 0.9286, 0.1617, 0.6979], ["O", 0.8895, 0.4246, 0.0708], ["O", 0.2367, 0.8974, 0.8244], ["Zr", 0.7859, 0.3162, 0.956], ["O", 0.0694, 0.7101, 0.3075], ["O", 0.5144, 0.1471, 0.6131], ["Zr", 0.7261, 0.3394, 0.3032], ["N", 0.0464, 0.7554, 0.8091], ["O", 0.4655, 0.916, 0.546], ["O", 0.3514, 0.0791, 0.3543], ["O", 0.6064, 0.0069, 0.0992], ["O", 0.9604, 0.41, 0.5826], ["O", 0.1304, 0.3196, 0.1024], ["Zr", 0.1161, 0.2714, 0.9178], ["O", 0.1452, 0.4505, 0.4223], ["O", 0.2317, 0.5957, 0.9915], ["O", 0.4014, 0.4421, 0.4229], ["Zr", 0.7891, 0.5868, 0.0719], ["Zr", 0.0739, 0.9332, 0.9004], ["La", 0.8197, 0.7988, 0.7605], ["O", 0.7309, 0.4222, 0.7346], ["O", 0.2116, 0.9125, 0.5516], ["O", 0.947, 0.6667, 0.1106], ["O", 0.6489, 0.2101, 0.4242], ["Zr", 0.9107, 0.4875, 0.736]]}, "run_times": ["r²SCAN and HSE06 on the channel's crystal in our DFT code (4 atoms): 11 s on 16 vCPUs (Intel Xeon).", "melt, quench and vibrations of the glass with PET-MAD, 6 runs (100 atoms): 1,982 to 2,131 s each on 4 vCPUs (AMD EPYC).", "r²SCAN relaxation of the glass in our DFT code, 6 runs (100 atoms): 198 to 574 s each on 16 vCPUs (AMD EPYC, Intel Xeon).", "levels of the glass in our DFT code, once with HSE06 and twice with dielectric-dependent PBE0, 6 runs (100 atoms): 245 to 696 s each on 16 vCPUs (AMD EPYC, Intel Xeon).", "melt and quench of the insulator on the channel with PET-MAD, 10 runs (282 atoms): 666 to 2,297 s each on 16 vCPUs (AMD EPYC, Intel Xeon).", "r²SCAN relaxation of the stack in our DFT code, 10 runs (372 atoms): 451 to 1,053 s each on 16 vCPUs (AMD EPYC, Intel Xeon)."]}